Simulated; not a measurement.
{"formula": "C14H14Cl2FeN3O3", "space_group": "P-1", "property": "Bader charges", "method": {"name": "r²SCAN+rVV10, with Bader's analysis of the density", "program": "our DFT code", "known_error": "In our tests on over 100 crystals, our DFT code's and VASP's mean charges of an element differed by 0.01 e in the median, and by about 0.3 e at most, in perchlorates, where our DFT code's match a calculation with all the electrons."}, "notes": ["Sites are numbered by element in the order of the structure's list, and are given only where an element's atoms differ by 0.05 e or more.", "A Bader charge is not an oxidation state: in a salt it's usually smaller, and in an alloy it also counts how the atoms share the space.", "Our own script averages the atoms' charges, and gives any maximum of the density on a bond between two like atoms of a non-metal or metalloid to those atoms.", "The remaining notes are on the crystal's structure and ground state.", "Without a U, the gap in r²SCAN+rVV10 of a compound with moments on an open d shell can be several times too narrow.", "r²SCAN+rVV10 can choose the wrong magnetic order, or give one to a crystal that really has none."], "structure": {"cell": {"a": 8.387, "b": 8.515, "c": 11.897, "alpha": 99.31, "beta": 99.34, "gamma": 111.35}, "sites": [["N", "2i", 0.1191, 0.0298, 0.3085], ["N", "2i", 0.2647, 0.8401, 0.4004], ["N", "2i", 0.265, 0.6206, 0.2194], ["H", "2i", 0.0042, 0.0804, 0.1596], ["H", "2i", 0.0406, 0.6696, 0.7301], ["H", "2i", 0.0565, 0.4098, 0.4905], ["H", "2i", 0.1963, 0.2391, 0.5889], ["H", "2i", 0.1835, 0.5195, 0.0401], ["H", "2i", 0.3034, 0.0747, 0.9244], ["H", "2i", 0.3519, 0.1579, 0.8013], ["H", "2i", 0.3309, 0.3153, 0.0425], ["H", "2i", 0.3369, 0.8493, 0.7895], ["H", "2i", 0.4749, 0.0621, 0.0912], ["H", "2i", 0.5094, 0.0161, 0.3212], ["H", "2i", 0.4813, 0.7737, 0.0666], ["H", "2i", 0.5089, 0.5076, 0.4172], ["H", "2i", 0.5048, 0.3143, 0.2367], ["Fe", "2i", 0.161, 0.8133, 0.2225], ["C", "2i", 0.0184, 0.2583, 0.3168], ["C", "2i", 0.0432, 0.1197, 0.2546], ["C", "2i", 0.0733, 0.3029, 0.4384], ["C", "2i", 0.1525, 0.2097, 0.4942], ["C", "2i", 0.1739, 0.0742, 0.4259], ["C", "2i", 0.2612, 0.9707, 0.4807], ["C", "2i", 0.2572, 0.5132, 0.1217], ["C", "2i", 0.3415, 0.4002, 0.1241], ["C", "2i", 0.3438, 0.7321, 0.4301], ["C", "2i", 0.3514, 0.6165, 0.3237], ["C", "2i", 0.4047, 0.1163, 0.8756], ["C", "2i", 0.4367, 0.3998, 0.2309], ["C", "2i", 0.4401, 0.5084, 0.3325], ["C", "2i", 0.4544, 0.9665, 0.8351], ["O", "2i", 0.3223, 0.0125, 0.5877], ["O", "2i", 0.4021, 0.7227, 0.5289], ["O", "2i", 0.432, 0.9987, 0.2446], ["Cl", "2i", 0.1175, 0.3847, 0.788], ["Cl", "2i", 0.1189, 0.8335, 0.034]], "relaxed_in": "r²SCAN+rVV10", "starting_structure": "a measured one from the Crystallography Open Database"}, "values": {"mean_charges_e": {"N": -1.36, "H": 0.12, "Fe": 1.73, "C": 0.4, "O": -1.2, "Cl": -0.64}, "charges_of_unlike_sites_e": {"H1": 0.12, "H2": 0.11, "H3": 0.07, "H4": 0.13, "H5": 0.12, "H6": 0.02, "H7": 0.04, "H8": 0.1, "H9": 0.02, "H10": 0.04, "H11": 0.65, "H12": 0.01, "H13": 0.11, "H14": 0.11, "C1": -0.01, "C2": 0.54, "C3": -0.01, "C4": 0.0, "C5": 0.52, "C6": 1.53, "C7": 0.54, "C8": -0.01, "C9": 1.51, "C10": 0.51, "C11": -0.03, "C12": 0.0, "C13": 0.0, "C14": 0.48}, "mean_basin_volumes_Å3": {"N": 12.5, "H": 5.9, "Fe": 8.7, "C": 9.3, "O": 15.5, "Cl": 34.3}}, "ground_state": {"method": "r²SCAN+rVV10", "program": "our DFT code", "energy_above_hull_meV_per_atom": 222, "magnetic_order": "antiferromagnetic"}, "run_times": {"this_property": ["Our DFT code, r²SCAN+rVV10 single point with Bader charges (74 atoms, 60 k-points, spin-polarised): 10 min on 16 vCPUs (Intel Xeon)."]}}